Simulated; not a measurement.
{"material": "amorphous SiO₂/largely crystalline HfO₂ with an oxide layer of Al, at 3.6×10¹⁴ cations/cm²", "family": "thinner and thicker dipole layers between amorphous silica and largely crystalline hafnia", "design": {"dopant": "Al", "codopant": null, "share": 50, "cations": 4}, "added_cations_1e14_per_cm2": {"Al": 3.63}, "method": "Learned potentials made this structure. NEP89 quenched the two films, and PET-MAD relaxed them, and then, with every mass set to 25 u, melted the middle of the stack at 5000 K, held it at 3200 K for 4.5 ps, cooled it to 1400 K in 9 ps and then to 100 K, and relaxed it. r²SCAN at 500 eV (PAW, Γ point, dipole correction) then relaxed it for up to 12 steps, towards 0.12 eV/Å. Atoms tagged 0 stayed where the potentials put them, and those tagged 2 moved as one body. The undoped stacks' and crystalline oxides' values were calculated beforehand in the DFT code, with the same PAW files. A threshold shift is the vacuum step of a blank, which is the same stack with a layer of HfO₂, less this stack's. The blank's layer has as many cations as this one. What HSE06 adds to the blank is taken from a blank with eight. No cell was tested for whether bonds still join the silica to the hafnia.", "check_against_measurements": "At this dose the method failed its check. With La, Al and Y, mean shifts from the blank were 0.165 V off, where predicting no shift gives 0.166, though the three came out in the measured order. From the stack with no layer, which wasn't the check's zero, they were 0.05 V off. The measured values were interpolated or scaled from other doses, and the other elements and quantities are unchecked at this one. Measured with Al alone, in other stacks: +40 mV for each 10¹⁴/cm² (Suarez-Segovia et al., IEEE Electron Device Letters), and +0.12 V for 0.56 nm of its oxide (Zheng et al., IEEE Transactions on Electron Devices, 2022).", "limits": "There is no silicon channel, gate metal or fixed charge, and the layer was put at the interface by hand. The potentials have no explicit long-range electrostatics. PET-MAD's energies favour large dipoles more than r²SCAN's do, so it probably exaggerates differences between layers. The slab's free faces can set its gap. The melt's height is fixed by an assumed volume for each oxide, which the added thickness mostly repeats.", "note": "This is one small glass. Its step scatters from glass to glass by 0.6 to 1.2 V, depending on the layer, so only the mean of many is a prediction. A state's shares are as the DFT code divides it among the atoms, and another division would give other shares.", "zero_of_the_shifts": "The blank only adds HfO₂ to HfO₂, which should shift nothing, yet its vacuum step lies 0.21 ± 0.05 V from that of the stack with no layer, for an unknown cause. So the zero of these shifts is unsure by about that much, and those from the blank were mostly more negative than the measured ones.", "threshold_shift_of_all_cells_V": {"mean": 0.254, "standard_error": 0.081, "cells": 128, "mean_from_the_stack_with_no_layer": 0.468}, "r2SCAN": {"vacuum_step_hafnia_less_silica_eV": -2.028, "slab_gap_eV": 4.13, "highest_filled_state_shares": {"O": 0.94, "Si": 0.0, "Hf": 0.05, "Al": 0.01}, "lowest_empty_state_shares": {"O": 0.42, "Si": 0.0, "Hf": 0.57, "Al": 0.01}, "threshold_shift_V": -0.343, "largest_force_left_eV_per_angstrom": 0.094, "dopants": {"Al": {"effective_coordination_number": 4.16, "oxygen_bond_angstrom": 1.804, "share_of_its_oxygens_on_Si": 0.27, "share_of_its_oxygens_on_Hf": 0.8}}, "Si_O_Si_bridges": 43, "oxygens_on_one_Si": 10, "O_O_bonds": 0}, "structure_from_the_learned_potentials": {"cell_angstrom": [10.5, 10.5, 28.0], "elements": "O O Si O Si Si Si O O O O Si O O O O O O O Si O Si O Si O Si Si O O Si O Si O O O O O Si O O Si O Si Si O O Si O O O O Si Si O O O Si O Si O O O O O O O O Si O Si Si O O O O O Hf O O Hf Hf Hf O O Hf O O O O O Hf O O Hf Hf Hf Hf O O O O O Hf O Hf O O O Hf O O O O O O O Hf Hf Hf Hf Hf O Hf Hf O O O O O O Hf O O Hf O O O Hf O O Hf O O O Al O O O O Al Al O Al O", "tags": "1010111001001001011010101001001001000011101110100000010011100111011000101121211111112112222112121211112112212112222211111121211111112111122111111111111111", "positions_angstrom": [[3.661, 1.278, 10.068], [4.858, 1.587, 7.703], [4.816, 6.654, 9.571], [4.294, 5.002, 6.781], [0.463, 3.578, 11.415], [4.567, 1.655, 11.375], [4.223, 10.014, 13.444], [9.667, 4.363, 6.186], [8.791, 8.791, 8.329], [7.522, 3.716, 13.708], [9.619, 6.216, 7.849], [8.195, 3.984, 6.806], [3.935, 5.574, 10.381], [8.882, 0.385, 5.234], [7.023, 5.058, 6.45], [10.277, 4.398, 10.176], [2.601, 3.229, 5.97], [6.119, 1.278, 11.267], [8.1, 3.26, 10.868], [2.325, 1.642, 6.07], [4.476, 9.895, 15.04], [7.65, 1.052, 6.08], [2.732, 9.417, 13.139], [9.894, 7.629, 8.585], [5.071, 5.258, 15.169], [5.708, 5.776, 7.038], [1.197, 8.036, 6.31], [0.395, 8.249, 13.555], [0.794, 8.129, 7.907], [0.125, 5.529, 6.755], [5.922, 6.675, 13.009], [8.999, 10.402, 8.335], [2.305, 1.253, 7.674], [3.691, 5.152, 13.011], [0.942, 1.291, 5.328], [7.701, 0.554, 7.632], [5.988, 5.991, 8.626], [3.509, 1.893, 8.58], [5.366, 7.713, 10.625], [0.686, 9.936, 11.512], [3.514, 4.524, 11.53], [0.524, 9.231, 5.457], [6.128, 7.965, 12.014], [4.646, 6.137, 13.859], [8.782, 8.039, 16.804], [8.339, 3.732, 8.403], [8.745, 6.916, 11.206], [3.242, 3.494, 8.59], [4.696, 9.592, 7.146], [5.389, 7.23, 6.376], [7.774, 2.646, 6.027], [4.857, 0.524, 6.445], [4.173, 8.086, 7.054], [8.033, 5.782, 10.261], [3.883, 7.493, 8.548], [3.593, 0.827, 5.461], [8.678, 4.347, 9.859], [5.461, 9.265, 12.691], [1.143, 9.553, 13.025], [1.544, 5.079, 7.415], [6.196, 0.616, 5.547], [0.52, 2.002, 11.0], [4.523, 3.269, 11.495], [9.932, 7.476, 10.215], [0.556, 6.672, 5.689], [9.279, 0.39, 9.838], [1.989, 4.083, 11.439], [10.387, 0.167, 5.814], [2.803, 8.039, 6.193], [2.924, 4.26, 7.185], [10.184, 0.642, 11.145], [10.269, 0.291, 7.425], [2.453, 3.039, 19.994], [8.505, 1.063, 19.97], [6.108, 4.533, 20.942], [1.921, 9.943, 16.294], [1.833, 6.279, 21.919], [1.206, 7.352, 16.093], [9.139, 6.251, 12.607], [3.426, 8.347, 15.963], [8.638, 4.541, 17.829], [6.657, 2.681, 15.43], [4.741, 2.674, 15.445], [8.532, 7.897, 19.923], [9.518, 1.031, 21.697], [7.685, 9.829, 18.327], [0.254, 0.745, 18.365], [6.107, 1.032, 20.949], [8.304, 2.78, 22.043], [3.163, 8.031, 21.88], [6.996, 6.285, 20.324], [4.074, 1.0, 12.778], [3.736, 7.36, 14.315], [1.834, 9.776, 21.922], [4.083, 8.041, 20.029], [6.997, 2.782, 20.324], [1.392, 2.553, 18.218], [8.302, 6.275, 22.039], [7.14, 4.444, 16.446], [3.105, 8.255, 18.087], [0.499, 8.204, 18.631], [2.878, 1.067, 18.422], [9.52, 4.531, 21.684], [7.121, 0.934, 16.541], [3.476, 4.034, 16.206], [3.159, 1.029, 21.87], [0.082, 2.773, 20.98], [9.741, 0.959, 15.916], [6.997, 9.783, 20.327], [8.491, 4.566, 19.933], [2.602, 6.28, 19.95], [8.302, 9.777, 22.05], [0.081, 6.278, 20.983], [0.081, 9.777, 20.992], [6.106, 8.033, 20.951], [0.794, 4.526, 22.757], [4.111, 4.51, 20.022], [4.108, 0.977, 20.06], [7.186, 9.327, 16.387], [9.925, 7.48, 15.102], [7.544, 2.126, 12.299], [7.475, 1.26, 14.157], [9.519, 8.031, 21.692], [1.674, 6.489, 17.89], [3.161, 4.533, 21.869], [5.063, 6.319, 19.306], [1.951, 4.441, 17.676], [2.636, 9.7, 20.128], [9.408, 5.588, 15.106], [4.624, 4.251, 17.769], [5.667, 5.928, 17.117], [5.071, 9.766, 19.469], [0.793, 1.031, 22.766], [8.74, 1.22, 17.864], [1.899, 2.346, 16.198], [7.484, 2.784, 18.37], [10.185, 3.703, 12.823], [1.832, 2.778, 21.917], [0.792, 8.025, 22.764], [0.59, 0.304, 13.982], [1.654, 9.822, 18.308], [7.378, 6.223, 18.294], [10.114, 5.938, 18.025], [4.975, 2.735, 19.709], [1.043, 0.872, 15.62], [9.097, 0.77, 12.389], [5.652, 7.962, 16.563], [3.467, 6.235, 16.737], [8.454, 9.241, 14.737], [9.007, 4.79, 13.577], [9.078, 0.365, 14.281], [7.688, 8.108, 11.605], [9.368, 7.536, 18.382], [9.944, 3.033, 17.762]]}, "structure_after_r2SCAN": {"cell_angstrom": [10.5, 10.5, 28.0], "elements": "O O Si O Si Si Si O O O O Si O O O O O O O Si O Si O Si O Si Si O O Si O Si O O O O O Si O O Si O Si Si O O Si O O O O Si Si O O O Si O Si O O O O O O O O Si O Si Si O O O O O Hf O O Hf Hf Hf O O Hf O O O O O Hf O O Hf Hf Hf Hf O O O O O Hf O Hf O O O Hf O O O O O O O Hf Hf Hf Hf Hf O Hf Hf O O O O O O Hf O O Hf O O O Hf O O Hf O O O Al O O O O Al Al O Al O", "tags": "1010111001001001011010101001001001000011101110100000010011100111011000101121211111112112222112121211112112212112222211111121211111112111122111111111111111", "positions_angstrom": [[3.711, 1.273, 10.06], [4.858, 1.587, 7.703], [4.861, 6.709, 9.567], [4.294, 5.002, 6.781], [0.587, 3.563, 11.325], [4.675, 1.676, 11.313], [4.358, 10.015, 13.305], [9.667, 4.363, 6.186], [8.791, 8.791, 8.329], [7.731, 3.661, 13.704], [9.619, 6.216, 7.849], [8.195, 3.984, 6.806], [4.021, 5.67, 10.462], [8.882, 0.385, 5.234], [7.023, 5.058, 6.45], [10.362, 4.383, 10.108], [2.601, 3.229, 5.97], [6.227, 1.281, 11.224], [8.232, 3.228, 10.877], [2.325, 1.642, 6.07], [4.504, 9.909, 14.905], [7.65, 1.052, 6.08], [2.955, 9.353, 12.801], [9.894, 7.629, 8.585], [5.344, 5.262, 15.061], [5.708, 5.776, 7.038], [1.197, 8.036, 6.31], [0.688, 8.153, 13.39], [0.794, 8.129, 7.907], [0.125, 5.529, 6.755], [6.04, 6.644, 12.842], [8.999, 10.402, 8.335], [2.305, 1.253, 7.674], [3.831, 5.05, 13.039], [0.942, 1.291, 5.328], [7.701, 0.554, 7.632], [5.988, 5.991, 8.626], [3.509, 1.893, 8.58], [5.49, 7.816, 10.528], [0.799, 9.906, 11.363], [3.622, 4.528, 11.514], [0.524, 9.231, 5.457], [6.259, 7.991, 11.924], [4.824, 6.102, 13.764], [9.174, 7.978, 16.681], [8.339, 3.732, 8.403], [8.851, 6.885, 11.218], [3.242, 3.494, 8.59], [4.696, 9.592, 7.146], [5.389, 7.23, 6.376], [7.774, 2.646, 6.027], [4.857, 0.524, 6.445], [4.173, 8.086, 7.054], [8.106, 5.748, 10.301], [3.883, 7.493, 8.548], [3.593, 0.827, 5.461], [8.75, 4.326, 9.848], [5.663, 9.297, 12.646], [1.36, 9.488, 12.832], [1.544, 5.079, 7.415], [6.196, 0.616, 5.547], [0.664, 1.994, 10.881], [4.642, 3.29, 11.386], [10.004, 7.449, 10.203], [0.556, 6.672, 5.689], [9.305, 0.41, 9.826], [2.1, 4.095, 11.39], [10.387, 0.167, 5.814], [2.803, 8.039, 6.193], [2.924, 4.26, 7.185], [10.316, 0.643, 11.054], [10.269, 0.291, 7.425], [2.837, 3.012, 19.858], [8.878, 1.066, 19.844], [6.492, 4.51, 20.805], [2.125, 9.892, 16.202], [2.217, 6.256, 21.782], [1.527, 7.307, 15.978], [9.263, 6.243, 12.635], [3.63, 8.322, 15.845], [9.002, 4.551, 17.653], [6.964, 2.623, 15.447], [5.062, 2.646, 15.382], [8.918, 7.85, 19.799], [9.902, 1.008, 21.559], [8.13, 9.759, 18.243], [0.599, 0.733, 18.258], [6.49, 1.01, 20.812], [8.688, 2.758, 21.906], [3.547, 8.008, 21.743], [7.38, 6.262, 20.186], [4.197, 1.039, 12.732], [3.927, 7.339, 14.201], [2.217, 9.754, 21.785], [4.463, 8.029, 19.893], [7.381, 2.759, 20.187], [1.74, 2.527, 18.081], [8.686, 6.252, 21.902], [7.441, 4.459, 16.333], [3.461, 8.265, 17.969], [0.877, 8.175, 18.554], [3.233, 1.04, 18.29], [9.904, 4.508, 21.547], [7.439, 0.838, 16.5], [3.79, 4.025, 16.07], [3.543, 1.006, 21.733], [0.466, 2.75, 20.843], [10.04, 0.946, 15.789], [7.381, 9.76, 20.19], [8.879, 4.532, 19.789], [2.972, 6.256, 19.814], [8.686, 9.754, 21.912], [0.465, 6.255, 20.846], [0.464, 9.754, 20.855], [6.49, 8.01, 20.814], [1.177, 4.503, 22.619], [4.498, 4.477, 19.874], [4.486, 0.956, 19.916], [7.584, 9.254, 16.304], [10.256, 7.396, 14.966], [7.673, 2.072, 12.283], [7.724, 1.204, 14.129], [9.902, 8.008, 21.555], [2.029, 6.454, 17.804], [3.545, 4.51, 21.731], [5.431, 6.304, 19.178], [2.281, 4.41, 17.545], [3.036, 9.688, 20.009], [9.724, 5.49, 15.086], [4.937, 4.245, 17.65], [5.994, 5.931, 16.994], [5.462, 9.746, 19.321], [1.177, 1.008, 22.628], [9.098, 1.208, 17.748], [2.195, 2.297, 16.064], [7.826, 2.771, 18.204], [10.35, 3.68, 12.752], [2.216, 2.755, 21.78], [1.176, 8.002, 22.627], [0.864, 0.218, 13.851], [2.0, 9.818, 18.218], [7.729, 6.203, 18.169], [10.481, 5.92, 17.934], [5.368, 2.707, 19.568], [1.33, 0.825, 15.48], [9.3, 0.785, 12.345], [6.019, 7.947, 16.396], [3.786, 6.233, 16.649], [8.785, 9.194, 14.628], [9.198, 4.736, 13.558], [9.343, 0.335, 14.176], [7.83, 8.109, 11.58], [9.76, 7.528, 18.266], [10.287, 3.017, 17.63]]}, "run_times": ["melt and quench of 2 cells with the learned potential PET-MAD, 64 runs (154 atoms): 1,910 to 7,190 s each on 4 vCPUs (AMD EPYC, Intel Xeon).", "r²SCAN relaxation, 128 runs (154 atoms): 103 to 840 s each on 16 vCPUs (AMD EPYC, Intel Xeon).", "HSE06 single point, 4 runs (154 atoms): 361 to 595 s each on 16 vCPUs (AMD EPYC)."]}